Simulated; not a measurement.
{"formula": "As2TeSe2", "space_group": "C2/m", "property": "phonon spectrum", "method": {"name": "harmonic phonons by finite displacements in r²SCAN+rVV10", "program": "The DFT code for the forces and phonopy 4.13 for the interpolation, with our own scripts for the force constants and sums", "known_error": "In our tests of r²SCAN on insulators without moments, the highest optical frequency at Γ, without any longitudinal shift, was typically 1.3% from the measured one (91 crystals) and the entropy at 298 K 1.2% (62), with nine in ten within about 6 and 4%, but one soft polar mode was 30% too low."}, "notes": ["The force constants are from frozen waves at 6 distinct wavevectors, on a superlattice that is at least 7 Å across.", "The LO–TO splitting is from Born charges and ε∞ found by perturbation theory with r²SCAN.", "The optical frequencies at Γ are without the shift of the longitudinal modes.", "The sums over the modes are given whether or not the crystal survives to each temperature, and leave out anharmonicity and thermal expansion.", "An instability between the calculated wavevectors could be missed, as could a weak one to a uniform strain.", "The Debye temperature is that of a Debye spectrum with the same mean frequency, and can lie far from the usual one, which rests on the sound waves.", "The dispersion's lines are in the reciprocal axes of the conventional cell, and run from Γ up to the wave that doubles the primitive cell. A point with * is interpolated, which is least sure for the lowest branches, and can make a real mode imaginary. At ζ = 0 the longitudinal modes have their shift for that direction. On a superlattice under 10 Å across, a low mode with * can be off by half or more, as one was in our test of HfVGe. Here the interpolation may well make the lowest modes too soft.", "Wavevectors q are in the reciprocal axes of the conventional cell.", "The values leave out spin–orbit coupling.", "The remaining notes are on the crystal's structure and ground state.", "Without spin–orbit coupling, a narrow gap in r²SCAN+rVV10 of a compound of Sb, Te, Hg or Tl can be too wide as well as too narrow."], "caution": "Some of these results are doubtful; see the notes after them.", "values": {"has_imaginary_modes": false, "highest_frequency_cm-1": 247, "optical_frequencies_at_gamma_cm-1": [39, 43, 48, 52, 56, 75, 77, 80, 85, 93, 104, 112, 128, 138, 140, 148, 150, 166, 167, 167, 174, 207, 208, 217, 235, 239, 241], "highest_longitudinal_frequency_at_gamma_cm-1": 246, "frequencies_at_zone_boundary_cm-1": {"q = (1, 0, 1/2)": [21, 25, 33, 38, 47, 49, 56, 62, 62, 73, 83, 88, 101, 107, 110, 126, 141, 146, 150, 152, 164, 166, 167, 190, 204, 205, 219, 227, 244, 244], "q = (1, 0, 0)": [24, 31, 38, 39, 40, 48, 52, 53, 72, 80, 81, 87, 99, 101, 111, 127, 141, 141, 147, 150, 167, 167, 167, 174, 206, 215, 217, 230, 239, 247], "q = (0, 0, 1/2)": [27, 29, 31, 37, 40, 50, 55, 58, 62, 69, 86, 90, 101, 107, 115, 130, 141, 147, 148, 152, 166, 167, 168, 197, 210, 210, 221, 224, 241, 241], "q = (1/2, 1/2, 0)": [50, 52, 58, 64, 68, 69, 78, 79, 82, 86, 101, 102, 106, 109, 114, 115, 138, 139, 146, 147, 156, 157, 164, 164, 188, 193, 211, 212, 231, 234], "q = (1/2, 1/2, 1/2)": [54, 56, 59, 62, 63, 67, 73, 79, 84, 85, 101, 104, 113, 113, 117, 120, 138, 140, 144, 146, 155, 157, 167, 168, 180, 183, 211, 213, 233, 233]}, "dispersion_cm-1": {"(ζ, 0, 0)": {"ζ = 0": [0, 0, 0, 39, 46, 48, 52, 56, 75, 77, 80, 85, 95, 104, 113, 128, 138, 140, 148, 149, 166, 167, 167, 175, 207, 208, 217, 236, 241, 246], "ζ = 1/2*": [16, 17, 24, 40, 42, 48, 52, 57, 73, 78, 81, 86, 95, 104, 113, 127, 139, 140, 147, 150, 166, 167, 167, 175, 206, 211, 217, 234, 240, 246], "ζ = 1": [24, 31, 38, 39, 40, 48, 52, 53, 72, 80, 81, 87, 99, 101, 111, 127, 141, 141, 147, 150, 167, 167, 167, 174, 206, 215, 217, 230, 239, 247]}, "(0, ζ, 0)": {"ζ = 0": [0, 0, 0, 39, 43, 48, 56, 64, 77, 80, 85, 93, 104, 112, 128, 131, 138, 148, 149, 157, 166, 167, 174, 185, 207, 208, 217, 235, 239, 241], "ζ = 1/2*": [48, 55, 58, 63, 66, 70, 77, 79, 83, 85, 101, 103, 106, 109, 114, 115, 138, 139, 146, 147, 156, 157, 164, 164, 189, 192, 211, 212, 231, 234], "ζ = 1": [24, 31, 38, 39, 40, 48, 52, 53, 72, 80, 81, 87, 99, 101, 111, 127, 141, 141, 147, 150, 167, 167, 167, 174, 206, 215, 217, 230, 239, 247]}, "(0, 0, ζ)": {"ζ = 0": [0, 0, 0, 39, 48, 48, 52, 56, 75, 77, 80, 85, 99, 104, 119, 128, 140, 148, 149, 153, 166, 167, 167, 199, 208, 208, 217, 235, 239, 241], "ζ = 1/4*": [16, 19, 23, 37, 45, 49, 53, 56, 69, 75, 84, 86, 100, 105, 117, 129, 140, 147, 149, 153, 166, 167, 168, 199, 208, 210, 218, 231, 240, 242], "ζ = 1/2": [27, 29, 31, 37, 40, 50, 55, 58, 62, 69, 86, 90, 101, 107, 115, 130, 141, 147, 148, 152, 166, 167, 168, 197, 210, 210, 221, 224, 241, 241]}}, "density_of_states": {"bin_width_cm-1": 20, "percent_of_modes": [1, 6, 10, 10, 8, 13, 11, 9, 10, 6, 7, 8, 1]}, "mean_frequency_cm-1": 127, "mean_frequency_by_element_cm-1": {"As": 139, "Te": 97, "Se": 129}, "debye_temperature_of_the_mean_frequency_K": 243, "widest_gap_cm-1": 0, "zero_point_energy_meV_per_atom": 23.5, "vibrational_free_energy_meV_per_atom": {"50 K": 22, "100 K": 16, "200 K": -10, "298 K": -48, "600 K": -206, "1000 K": -477}, "vibrational_entropy_J_per_K_mol_atoms": {"50 K": 6.9, "100 K": 17.2, "200 K": 31.9, "298 K": 41.3, "600 K": 58.4, "1000 K": 71.0}, "isochoric_heat_capacity_J_per_K_mol_atoms": {"50 K": 10.7, "100 K": 18.7, "200 K": 23.0, "298 K": 24.0, "600 K": 24.7, "1000 K": 24.9}, "isochoric_specific_heat_at_298_K_J_per_g_K": 0.276, "mean_on_site_force_constant_N_per_m": {"As": 104, "Te": 93, "Se": 90}, "rms_displacement_along_one_axis_at_298_K_Å": null, "rms_displacement_along_one_axis_at_0_K_Å": null, "rms_displacement_by_axis_at_298_K_Å": null}, "structure": {"cell": {"a": 14.327, "b": 3.842, "c": 9.507, "beta": 94.86}, "sites": [["As", "4i", 0.1178, 0, 0.4333], ["As", "4i", 0.2952, 0, 0.8632], ["Te", "4i", 0.4738, 0, 0.7213], ["Se", "4i", 0.1373, 0, 0.9653], ["Se", "4i", 0.2662, 0, 0.3298]], "relaxed_in": "r²SCAN+rVV10", "starting_structure": "a calculated one, made by putting other elements into a structure from the Materials Project or the Crystallography Open Database and relaxing it with the learned potential PET-OMat"}, "ground_state": {"method": "r²SCAN+rVV10", "program": "dft", "energy_above_hull_meV_per_atom": 2, "magnetic_order": "none"}, "notes_on_the_results": {"notes": ["No mode is imaginary at the wavevectors that were calculated. Between them the interpolation dips to 13i cm⁻¹ in a few modes, which is probably its own error. Calculated directly at q = (2/5, 0, 1/5), where it gave 13i, the lowest mode is 16 cm⁻¹.", "The zone's boundary is listed only where a wave doubles the cell. The softest mode there has 50% of its kinetic energy on Te, 29% on As and 21% on Se. Te moves furthest.", "The spectrum has no gap wider than 6 cm⁻¹.", "The displacements are unsettled and may be far off, and the sums at 50 to 200 K are less sure than the rest, since they rest on the longest waves, which the interpolation makes too soft."]}, "run_times": {"this_property": ["r²SCAN+rVV10 single point, 94 runs: from 21 s (10 atoms, 256 k-points) to 3.0 min (50 atoms, 75 k-points) on 16 vCPUs (AMD EPYC), summing to 1.7 h.", "r²SCAN DFPT permittivity and Born charges with their ground state (10 atoms, 108 k-points, further k-points of its own for the field's response): 67 s on 16 vCPUs (AMD EPYC).", "phonopy, phonon spectrum and thermal properties from given force constants (10 atoms): 3 s on 4 vCPUs (Intel Xeon).", "phonopy, phonon density of states from given force constants (10 atoms): 2 s on 4 vCPUs (Intel Xeon).", "phonopy, phonon dispersion from given force constants (10 atoms): 1 s on 4 vCPUs (Intel Xeon).", "Together these used 27 vCPU-hours."]}}